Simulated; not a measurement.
{"formula": "La7Bi2SbN2", "space_group": "I4/mmm", "property": "relaxed structure and formation energy", "method": {"name": "r²SCAN+rVV10", "program": "dft"}, "notes": ["A learned potential took the relaxation's first steps, and DFT finished it. No distortion of lower symmetry was looked for, except any that an order of spins or orbitals brings, so the crystal may be unstable against one.", "The values with spin–orbit coupling rest on a further run, with no atom moved. All the others leave it out.", "The hull is built from a list of measured and predicted phases of these elements, in the same method. Most of those were relaxed by a learned potential and then loosely by DFT, which in a few left the potential's cell as it was.", "Without spin–orbit coupling, which lowers free atoms of Tl, Pb, Bi and Po, the cohesive energy is too high.", "The states at the Fermi level are averaged over about 0.1 eV.", "A label such as La1 counts that element's sites, in the structure's order.", "Our list of phases has no other structure of this formula, so none was compared."], "values": {"formation_energy_eV_per_atom": -1.251, "energy_above_hull_meV_per_atom": 36, "cohesive_energy_eV_per_atom": 5.17, "band_gap_eV": 0.0, "states_at_fermi_level_per_eV_per_atom": 0.8, "unenhanced_sommerfeld_coefficient_mJ_per_K2_per_mol_of_atoms": 1.88, "density_g_per_cm3": 7.54, "volume_Å3_per_atom": 28.26, "magnetic_order": "none", "formation_energy_with_spin_orbit_eV_per_atom": -1.241, "band_gap_with_spin_orbit_eV": 0.0, "states_at_fermi_level_with_spin_orbit_per_eV_per_atom": 0.8, "dimensions_of_bonding": 3, "is_polar": false, "nearest_neighbours_Å": {"La–N": 2.41, "La–Bi": 3.42, "La–Sb": 3.46}, "neighbours": {"La1": "2 N at 2.72 Å (180° apart), 8 La at 3.46 Å and 4 Sb at 3.55 Å", "La2": "1 N at 2.41 Å, 5 Bi (1 at 3.42 and 4 at 3.56 Å) and 4 La at 3.73 Å", "La3": "2 N at 2.54 Å (164° apart), 8 La (2 at 3.46, 4 at 3.55 and 2 at 3.73 Å), 2 Sb at 3.46 Å and 2 Bi at 3.54 Å", "Bi": "9 La (1 at 3.42, 4 at 3.54 and 4 at 3.56 Å)", "Sb": "12 La (8 at 3.46 and 4 at 3.55 Å) [cuboctahedron]", "N": "6 La (1 at 2.41, 4 at 2.54 and 1 at 2.72 Å) [NLa₆ octahedron, uneven bonds, angles 82 to 98°]"}, "lowest_mixture_of_other_formulas": [{"formula": "La2BiN", "space_group": "P4/nmm", "share_of_atoms": 0.667, "formation_energy_eV_per_atom": -1.521, "structure_is_from": "the Materials Project"}, {"formula": "La2Sb", "space_group": "I4/mmm", "share_of_atoms": 0.25, "formation_energy_eV_per_atom": -1.091, "structure_is_from": "the Materials Project"}, {"formula": "La", "share_of_atoms": 0.083}], "energy_above_that_mixture_meV_per_atom": 36}, "structure": {"cell": {"a": 5.027, "c": 26.842}, "sites": [["La", "2a", 0, 0, 0], ["La", "4e", 0, 0, 0.191], ["La", "8g", 0, 0.5, 0.0885], ["Bi", "4e", 0, 0, 0.3185], ["Sb", "2b", 0, 0, 0.5], ["N", "4e", 0, 0, 0.1013]], "relaxed_in": "r²SCAN+rVV10", "before_relaxation": {"source": "a calculated one from the Alexandria database", "space_group": "I4/mmm", "cell": {"a": 5.051, "c": 27.009}, "sites": [["La", "2a", 0, 0, 0], ["La", "4e", 0, 0, 0.191], ["La", "8g", 0, 0.5, 0.089], ["Bi", "4e", 0, 0, 0.3183], ["Sb", "2b", 0, 0, 0.5], ["N", "4e", 0, 0, 0.0997]]}}, "notes_on_the_results": {"notes": ["The formation energy is relative to double hcp La, rhombohedral Bi, rhombohedral Sb and N₂ molecules.", "No lower state came from starting with parallel spins. The first, coarse run had moments, which died in the relaxation."], "on_the_method": {"known_error": "On compounds with a large volume per atom in our tests, it missed measured formation enthalpies by 0.06 eV per atom and volumes by 1.7% on average. Its competing phases and elements may have used any of our builds. Put on one zero, their energies agreed within 0.13 meV per atom in nine of ten, but about one magnetic run in fifty ended in another state."}}, "run_times": {"relaxation_and_ground_state": ["The learned potential PET-MAD, first guess at the structure, which DFT may not use (12 atoms): 9 s on 4 vCPUs (Intel Xeon).", "r²SCAN+rVV10 single point, 5 runs (12 atoms): from 11 s (100 k-points, light settings) to 24 s (256 k-points) on 4 vCPUs (AMD EPYC), summing to 96 s.", "r²SCAN+rVV10 relaxation, 2 runs (12 atoms, 128 k-points, spin-polarised, 5 steps): 28 to 38 s each on 16 vCPUs (AMD EPYC).", "r²SCAN+rVV10 single point with band energies (12 atoms, 128 k-points, bands at 91 k-points): 15 s on 16 vCPUs (AMD EPYC).", "r²SCAN+rVV10 single point with density of states (12 atoms, 64 k-points, 512-point k-mesh for the density of states): 11 s on 16 vCPUs (AMD EPYC).", "r²SCAN+rVV10+SOC single point with density of states (12 atoms, 64 k-points, 512-point k-mesh for the density of states): 35 s on 16 vCPUs (AMD EPYC).", "Together these used 41 vCPU-minutes."]}}